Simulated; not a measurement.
{"formula": "NaZn3(H2AsO4)(AsO4)2", "space_group": "C2/c", "property": "Bader charges", "method": {"name": "r²SCAN, with Bader's analysis of the density", "program": "our DFT code", "known_error": "In our tests on over 100 crystals, our DFT code's and VASP's mean charges of an element differed by 0.01 e in the median, and by about 0.3 e at most, in perchlorates, where our DFT code's match a calculation with all the electrons."}, "notes": ["Sites are numbered by element in the order of the structure's list, and are given only where an element's atoms differ by 0.05 e or more.", "A Bader charge is not an oxidation state: in a salt it's usually smaller, and in an alloy it also counts how the atoms share the space.", "Our own script averages the atoms' charges, and gives any maximum of the density on a bond between two like atoms of a non-metal or metalloid to those atoms.", "The remaining notes are on the crystal's structure and ground state.", "The gap in r²SCAN is typically 20 to 30% too narrow, by our tests."], "values": {"mean_charges_e": {"Na": 0.89, "Zn": 1.44, "H": 0.67, "As": 2.84, "O": -1.26}, "charges_of_unlike_sites_e": {"O1": -1.23, "O2": -1.26, "O3": -1.23, "O4": -1.29, "O5": -1.26, "O6": -1.26}, "mean_basin_volumes_Å3": {"Na": 8.6, "Zn": 9.0, "H": 1.2, "As": 7.5, "O": 14.2}}, "structure": {"cell": {"a": 12.019, "b": 12.341, "c": 6.763, "beta": 112.65}, "sites": [["Na", "4e", 0, 0.0137, 0.25], ["Zn", "4e", 0, 0.2877, 0.25], ["Zn", "8f", 0.2028, 0.1589, 0.1159], ["H", "8f", 0.1101, 0.482, 0.7952], ["As", "4e", 0, 0.6896, 0.25], ["As", "8f", 0.2219, 0.1157, 0.6151], ["O", "8f", 0.0334, 0.2381, 0.9752], ["O", "8f", 0.1157, 0.3967, 0.7675], ["O", "8f", 0.1299, 0.4086, 0.3332], ["O", "8f", 0.1482, 0.0028, 0.0973], ["O", "8f", 0.1511, 0.1769, 0.374], ["O", "8f", 0.211, 0.1905, 0.8161]], "relaxed_in": "r²SCAN", "starting_structure": "a calculated one from the Materials Cloud three-dimensional crystals database, as copied in the data set Massive Atomic Diversity"}, "ground_state": {"method": "r²SCAN", "program": "our DFT code", "energy_above_hull_meV_per_atom": 0, "magnetic_order": "none"}, "run_times": {"this_property": ["Our DFT code, r²SCAN single point with Bader charges (42 atoms, 90 k-points): 28 s on 16 vCPUs (AMD EPYC)."]}}